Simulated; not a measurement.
{"formula": "SrPt2Zn9", "space_group": "I4_1/amd", "property": "relaxed structure and formation energy", "method": {"name": "r²SCAN", "program": "dft", "known_error": "On alloys and other crystals with few anions or none in our tests, it missed measured formation enthalpies by 0.05 eV per atom and volumes by 1.5% on average. Its competing phases and elements may have used any of our builds. Put on one zero, their energies agreed within 0.13 meV per atom in nine of ten, but about one magnetic run in fifty ended in another state."}, "notes": ["A learned potential took the relaxation's first steps, and DFT finished it. No distortion of lower symmetry was looked for, except any that an order of spins or orbitals brings, so the crystal may be unstable against one.", "The values with spin–orbit coupling rest on a further run, with no atom moved. All the others leave it out.", "The hull is built from a list of measured and predicted phases of these elements, in the same method. Most of those were relaxed by a learned potential and then loosely by DFT, which in a few left the potential's cell as it was.", "In our tests the cohesive energies of 22 transition metals missed by 0.4 eV per atom on average, and a compound carries its elements' errors in proportion.", "The states at the Fermi level are averaged over about 0.1 eV.", "A label such as Zn1 counts that element's sites, in the structure's order.", "The formation energy is relative to fcc Sr (ferromagnetic in r²SCAN, unlike the real metal; the moments lower that metal by about 8 meV per Sr atom), fcc Pt and hcp Zn.", "Our list of phases has no other structure of this formula, so none was compared."], "values": {"formation_energy_eV_per_atom": -0.428, "energy_above_hull_meV_per_atom": 0, "cohesive_energy_eV_per_atom": 2.63, "band_gap_eV": 0.0, "states_at_fermi_level_per_eV_per_atom": 0.51, "unenhanced_sommerfeld_coefficient_mJ_per_K2_per_mol_of_atoms": 1.2, "density_g_per_cm3": 9.08, "volume_Å3_per_atom": 16.25, "magnetic_order": "none", "formation_energy_with_spin_orbit_eV_per_atom": -0.421, "band_gap_with_spin_orbit_eV": 0.0, "states_at_fermi_level_with_spin_orbit_per_eV_per_atom": 0.48, "dimensions_of_bonding": 3, "is_polar": false, "nearest_neighbours_Å": {"Pt–Zn": 2.59, "Sr–Zn": 3.35}, "neighbours": {"Sr": "18 Zn (8 at 3.35, 8 at 3.37 and 2 at 3.47 Å) and 4 Pt at 3.71 Å", "Pt": "10 Zn (4 at 2.59, 4 at 2.64 and 2 at 2.79 Å) and 2 Sr at 3.71 Å", "Zn1": "4 Pt at 2.79 Å, 8 Zn at 2.90 Å and 2 Sr at 3.47 Å", "Zn2": "2 Pt at 2.59 and 2.64 Å, 8 Zn at 2.61 to 2.96 Å and 2 Sr at 3.35 and 3.37 Å"}, "lowest_mixture_of_other_formulas": [{"formula": "Sr4Zn51", "space_group": "R-3", "share_of_atoms": 0.388, "formation_energy_eV_per_atom": -0.219, "structure_is_from": "the Materials Project"}, {"formula": "SrPt2Zn4", "space_group": "P4_2/mnm", "share_of_atoms": 0.386, "formation_energy_eV_per_atom": -0.633, "structure_is_by_analogy": true}, {"formula": "PtZn3", "space_group": "I4/mmm", "share_of_atoms": 0.226, "formation_energy_eV_per_atom": -0.441, "structure_is_from": "the Materials Project"}], "energy_above_that_mixture_meV_per_atom": 0}, "structure": {"origin_choice": 2, "cell": {"a": 10.603, "c": 6.94}, "sites": [["Sr", "4a", 0, 0.75, 0.125], ["Pt", "8d", 0, 0, 0.5], ["Zn", "4b", 0, 0.25, 0.375], ["Zn", "32i", 0.1231, 0.0407, 0.1834]], "relaxed_in": "r²SCAN", "before_relaxation": {"source": "a calculated one from the Alexandria database", "space_group": "I4_1/amd", "origin_choice": 2, "cell": {"a": 10.733, "c": 7.034}, "sites": [["Sr", "4a", 0, 0.75, 0.125], ["Pt", "8d", 0, 0, 0.5], ["Zn", "4b", 0, 0.25, 0.375], ["Zn", "32i", 0.1226, 0.0414, 0.1823]]}}, "notes_on_the_results": {"notes": ["The relaxed crystal is itself among the listed phases, one from Alexandria.", "No lower state came from starting with parallel or opposed spins."]}, "run_times": {"relaxation_and_ground_state": ["The learned potential PET-MAD, first guess at the structure, which DFT may not use (24 atoms): 10 s on 4 vCPUs (AMD EPYC).", "r²SCAN single point, 2 runs (24 atoms): 22 s (96 k-points, light settings) and 38 s (32 k-points, spin-polarised) on 4 vCPUs (Intel Xeon).", "r²SCAN single point, 10 runs: from 13 s (24 atoms, 96 k-points, spin-polarised, light settings) to 2.1 min (48 atoms, 108 k-points, spin-polarised, light settings) on 16 vCPUs (Intel Xeon), summing to 6.7 min.", "r²SCAN relaxation (24 atoms, 96 k-points, 5 steps): 15 s on 16 vCPUs (Intel Xeon).", "r²SCAN single point with band energies (24 atoms, 108 k-points, bands at 81 k-points): 41 s on 16 vCPUs (Intel Xeon).", "r²SCAN single point with density of states (24 atoms, 45 k-points, 360-point k-mesh for the density of states): 15 s on 16 vCPUs (Intel Xeon).", "r²SCAN+SOC single point with density of states (24 atoms, 45 k-points, 360-point k-mesh for the density of states): 71 s on 16 vCPUs (Intel Xeon).", "Together these used 2.5 vCPU-hours."]}}